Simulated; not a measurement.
{"formula": "Bi2RuO6", "space_group": "C2/m", "property": "vacancy", "of": {"defect": "Ru vacancy", "charge": 0}, "method": {"name": "r²SCAN supercell, relaxed in a fixed cell", "program": "dft", "known_error": "In 25 pure metals the vacancy's energy was 0.3 eV from the measured one on average and up to 1.1 eV off, and five vacancies other than O's in compounds with a gap were 0.2 to 1.1 eV too low; no alloy or metallic compound was checked, and of magnetic compounds only two oxides, whose O vacancies were 0.3 and 0.9 eV too high."}, "notes": ["Only the neutral defect was calculated, though in a crystal with a gap a charged one may cost less.", "The values leave out spin–orbit coupling.", "The remaining notes are on the crystal's structure and ground state.", "The magnetic orders were compared without spin–orbit coupling, which is strong on Ru, and can change which is lowest.", "r²SCAN can choose the wrong magnetic order, or give one to a crystal that really has none."], "caution": "The crystal's structure or ground state is in some doubt; see the notes after the results.", "structure": {"cell": {"a": 15.847, "b": 3.809, "c": 8.065, "beta": 102.05}, "sites": [["Bi", "4i", 0.1628, 0, 0.0709], ["Bi", "4i", 0.1771, 0, 0.6066], ["Ru", "4i", 0.4977, 0, 0.2951], ["O", "4i", 0.0045, 0, 0.7016], ["O", "4i", 0.2312, 0, 0.3635], ["O", "4i", 0.2549, 0, 0.8827], ["O", "4i", 0.3887, 0, 0.1691], ["O", "4i", 0.4258, 0, 0.8362], ["O", "4i", 0.4222, 0, 0.4892]], "relaxed_in": "r²SCAN", "starting_structure": "a guess, made by putting other elements into another crystal's structure, and relaxing or resizing it with learned potentials"}, "values": {"formation_energy_with_its_atom_put_in_its_element_eV": null, "element_as": null, "change_of_net_moment_muB": null}, "ground_state": {"method": "r²SCAN", "program": "dft", "energy_above_hull_meV_per_atom": 0, "magnetic_order": "antiferromagnetic"}, "notes_on_the_results": {"notes": ["Its energy isn't settled. Of the 67 atoms over 5.0 Å away, it moves 2 by more than the 0.5 Å that is allowed. The largest such move is O's 0.52 Å, so the supercell may be too small for it, or the crystal unstable. In a supercell of 108 atoms that repeats every 10.2 Å, the calculation gave 5.83 eV for the vacancy, against hcp Ru (space group P6_3/mmc). The vacancy is set against the supercell relaxed without it, which lies 0.17 eV under the undistorted crystal. The cell's net moment changed by 2.00 μB. A lone vacancy's energy in this crystal may be very different, so nothing here counts as a value. A learned potential (PET-OMat) gave DFT its first guess. Ten further starting structures for DFT had a new bond or two between the vacancy's anions, or one anion moved into the empty site. Those gave no clearly lower form.", "The remaining notes are on the crystal's structure and ground state.", "The ground state's band edges weren't searched for again with spin–orbit coupling, so its gap with that may be too wide.", "Without a U, the gap in r²SCAN of a compound with moments on an open d shell can be several times too narrow."]}, "run_times": {"this_property": ["The learned potential PET-OMat, relaxations of a supercell with a vacancy (107 atoms, 1 defect position): 3.0 min on 16 vCPUs (Intel Xeon).", "r²SCAN relaxation in a fixed cell, 14 runs (8 k-points, spin-polarised): from 4.1 min (108 atoms, 8 steps) to 30 min (107 atoms, 32 steps) on 16 vCPUs, summing to 2.3 h.", "r²SCAN single point, 12 runs (spin-polarised): from 11 s (36 atoms, 24 k-points) to 12 min (108 atoms, 36 k-points) on 16 vCPUs, summing to 44 min.", "Together these used 49 vCPU-hours.", "Its runs, timed or not, include those on the perfect crystal, but not any shared ones behind its element's energy."]}}